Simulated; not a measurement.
{"formula": "MnFe2", "space_group": "I4/mmm", "property": "orbital make-up of the electronic states", "method": {"name": "r²SCAN, with Löwdin's projections of the states", "program": "our DFT code", "known_error": "In our tests on 61 crystals, our DFT code and VASP agreed within 0.05 eV on a centre and 1 point on a share nine times in ten, but another choice of orbitals often changes a share by 10 to 60% of itself, and typically moves a centre by 0.1 eV, or by 0.3 for an early metal's d and 0.7 for a metal's p."}, "notes": ["Our DFT code projects the states on free atoms' orbitals, made orthogonal by Löwdin's method, and our own script averages over energy, so counts and shares are approximate.", "A shell's centre is the mean energy of the middle 80% of its filled states, over all its element's atoms, and its marks are the means around their 10% and 90% points. Its count includes its share of the bonds, so a formally empty shell has one too.", "Energies are from the Fermi level, and states are counted down to −12 eV. A shell may have gaps between its marks, so its centre is a mean and needn't be a level. Weight in a distant band can pull a mark far out, and the centre too.", "Densities of states are of both spins, and are converged to about 5%, except beside narrow peaks and in dips. Those at the Fermi level are averaged over about 0.1 eV, so beside a steep edge they take in its tail.", "The rest of the states lies in shells that aren't named, such as most elements' outer s, or in no orbital, as between the atoms. Most metals' empty p shells aren't projected on, so their neighbours' counts and shares take in part of that weight.", "The remaining notes are on the crystal's structure and ground state.", "r²SCAN puts the magnetic metals Cr, Fe and Co too low in energy beside many of their compounds, so one that has been made can seem unstable, most of all where that element is among its competing phases.", "r²SCAN can give a metal moments that are too large, or that the real one lacks, and can choose the wrong order.", "r²SCAN's large moments on Mn made several metals' volumes over 5% too large in our tests."], "caution": "The crystal's structure or ground state is in some doubt; see the notes after the results.", "values": {"filled_shells": {"Mn 3d": {"electrons_per_atom": 5.7, "centre_eV": -2.62, "lower_mark_eV": -4.4, "upper_mark_eV": -0.8}, "Fe 3d": {"electrons_per_atom": 6.8, "centre_eV": -2.55, "lower_mark_eV": -4.6, "upper_mark_eV": -0.7}}, "states_at_the_fermi_level_per_eV_per_atom": 0.58, "mean_states_per_eV_per_atom_in_ranges_from_the_fermi_level": {"−1.5 to 0 eV": 1.28, "−0.3 to 0 eV": 0.81, "0 to 0.3 eV": 0.58, "0 to 1.5 eV": 0.84}, "shares_at_the_fermi_level_percent": {"Fe 3d": 66, "Mn 3d": 17, "the rest": 17}, "states_at_the_fermi_level_per_eV_per_atom_of_its_element": {"Mn 3d": 0.3, "Fe 3d": 0.58}}, "structure": {"cell": {"a": 2.94, "c": 8.5}, "sites": [["Mn", "2a", 0, 0, 0], ["Fe", "4e", 0, 0, 0.3272]], "relaxed_in": "r²SCAN", "starting_structure": "a calculated one from the Alexandria database"}, "ground_state": {"method": "r²SCAN", "program": "our DFT code", "energy_above_hull_meV_per_atom": 101, "magnetic_order": "antiferromagnetic"}, "notes_on_the_results": {"notes": ["Within 1.5 eV of the Fermi level the density of states, per eV and atom and averaged over about 0.1 eV, is highest (2.12) at −1.15 eV. It stays above half of that from −2.08 to −0.88 eV, which reaches beyond those 1.5 eV. Within 1.5 eV of the Fermi level it is lowest (0.51) at +0.10 eV.", "The remaining notes are on the crystal's structure and ground state.", "The crystal's relaxation began in space group Cmcm with 6 atoms in the primitive cell, and ended within 0.03 Å of the higher symmetry of space group I4/mmm.", "Against the structure on which the magnetic orders were first compared, the lowest one's relaxation strains the crystal by up to 3.1% and shifts atoms by up to 0.09 Å."]}, "run_times": {"this_property": ["Our DFT code, r²SCAN single point with density of states (12 atoms, 405 k-points, 2,048-point k-mesh for the density of states, spin-polarised): 49 s on 16 vCPUs (AMD EPYC)."]}}